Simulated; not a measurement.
{"formula": "Sc3P2Se", "space_group": "P-3m1", "property": "optical response and colour of a metal", "method": {"name": "r²SCAN", "program": "dft", "known_error": "In our tests on 21 metals, its reflectance near 633 nm missed the measured one by 4 percentage points in the median, but by 19 to 28 in copper, TiN and AuAl₂, and in an earlier test by 38 in VN."}, "notes": ["The spectrum is that of independent particles, without local fields or spin–orbit coupling. The free electrons' damping isn't calculated, but taken as 0.1 eV. The transitions between bands are smeared by 0.1 eV, and their lifetimes, which would smooth peaks and dips, are left out.", "A reflectance is a flat surface's at normal incidence, and the colour is that of its mirror reflection in daylight. They and ε are means over polarisations. The film is free-standing and has that mean ε, and the sunlight is AM1.5G. The sphere is far smaller than the wavelength, and a value for a range is a mean over photon energy.", "The lowest plasmon is taken as the first energy at which ε₁ rises through zero with an ε₂ under 2, or under 5 if that zero is sharp. The strongest peak of energy loss can lie far higher."], "caution": "The crystal's structure or ground state is in some doubt; see the notes after the results.", "values": {"unscreened_plasma_energy_of_free_electrons_eV": 3.68, "least_unscreened_plasma_energy_over_polarisations_eV": 2.43, "polarisation_of_plasmon_and_onset": "across c", "lowest_plasmon_eV": 1.25, "interband_onset_eV": 0.42, "width_of_clear_window_above_plasmon_eV": 0.0, "reflectance_percent": {"450 nm": 34, "550 nm": 31, "633 nm": 31, "650 nm": 30}, "permittivity_at_633_nm": {"ε1": 7.7, "ε2": 6.9}, "interband_ε2": {"0.5 eV": 1.8, "0.75 eV": 24, "1 eV": 9.9, "1.25 eV": 4.4, "1.5 eV": 4.1, "2 eV": 7.0, "3 eV": 9.5, "5 eV": 8.7}, "colour_CIELAB": {"L*": 63, "a*": 2, "b*": -3, "C*": 4}, "sunlight_absorbed_by_an_opaque_piece_percent": 61, "daylight_through_a_10_nm_film_percent": 47, "width_of_hyperbolic_range_eV": 0.23, "absorption_of_a_small_sphere_in_water_um2_per_um3": {"400 to 700 nm": 11, "700 to 1350 nm": 12}, "mean_interband_ε2_from_800_to_2500_nm": 9.8}, "structure": {"cell": {"a": 3.785, "c": 9.351}, "sites": [["Sc", "1a", 0, 0, 0], ["Sc", "2d", "1/3", "2/3", 0.3127], ["P", "2d", "1/3", "2/3", 0.8364], ["Se", "1b", 0, 0, 0.5]], "relaxed_in": "r²SCAN", "starting_structure": "a calculated one from the Open Quantum Materials Database"}, "ground_state": {"method": "r²SCAN", "program": "dft", "energy_above_hull_meV_per_atom": 9, "magnetic_order": "none"}, "notes_on_the_results": {"notes": ["The free electrons' plasma energy is 3.68 eV (4.2 across c and 2.4 along c). The plasmon is given for light polarised across c, where the crystal conducts best. With the transitions between bands, the lowest plasmon lies at 1.25 eV, where that polarisation's ε₁ rises through zero and ε₂, with the free electrons' part, is 2.9. With such a loss a zero counts only if its width is under a fifth of its energy, and this one's width is 0.21 eV, which depends on the assumed damping. By axis, the lowest plasmons are: 1.25 eV across c and none under 8 eV (a zero at 0.40 eV is too damped) along c.", "Up to 8 eV, the mean ε₂ of the transitions between bands has local peaks of 24 at 0.8 eV and 11 at 3.6 eV. For light polarised across c, the ε₂ of the transitions between bands first reaches 1 at 0.42 eV. It is over 1 at the plasmon, so no clear window, in which it would stay under 1, opens there.", "Between 0.5 and 5 eV, a small sphere of it in water absorbs with its most prominent peak at 1.16 eV, where its cross-section for each volume is 26 μm² per μm³ and ε is −2.7 + 3.5i for the polarisation that absorbs most. By 5 eV that cross-section has risen further, to 46. The sphere's plasmon needs ε₁ near −3.5 and a small ε₂.", "From 0.44 eV to 0.67 eV the crystal is hyperbolic: ε₁ is negative for one polarisation and positive for another, and in both larger in size than ε₂. The loss matters least at 0.52 eV, where ε is −46 + 14i across c and 24 + 7.5i along c. Its lower end is set by the positive ε₁, and just beyond it ε is 5.9 + 7.3i along c. Its upper end is set by the positive ε₁, and just beyond it ε is 39 + 41i along c.", "The remaining notes are on the crystal's structure and ground state.", "The crystal lies 9 meV per atom above another structure of this formula, one built by analogy with a form of Sc₃P₂Te, in space group P6_3/mmc."]}, "run_times": {"this_property": ["r²SCAN single point with independent-particle optics (6 atoms, 576 k-points, 50 empty bands): 7.7 min on 4 vCPUs (AMD EPYC)."]}}